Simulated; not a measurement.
{"formula": "AgMg2AlSe4", "space_group": "I-42m", "property": "infrared spectrum", "method": {"name": "r²SCAN+rVV10, from the harmonic vibrations at Γ and the Born charges, with the response to a field in r²SCAN", "program": "dft", "known_error": "In our tests of r²SCAN on 200 measured infrared and Raman lines of 41 crystals, half of the frequencies were within 1.6% and nine in ten within 7%, soft ones worst, but no intensity was compared with a measurement."}, "notes": ["By symmetry, the optical modes are 2A1 + 2B1, seen in Raman spectra alone; 4B2 + 6E, seen in both Raman and infrared spectra; and A2, seen in neither.", "The lines are at their harmonic, transverse frequencies. Stability away from Γ wasn't calculated. Only some are described one by one, mostly the strongest. Intensities are areas, averaged over directions and for a mole of the formula as it's written. A relative one has the largest as 100. Brackets give the direction of the field that is absorbed. Only the main shares of the kinetic energy are given. A line with no motion named may still stretch bonds.", "The remaining notes are on the crystal's structure and ground state.", "r²SCAN+rVV10 puts Cu's and Ag's filled d levels too high, so such a compound's gap is typically 0.6 to 1.1 eV too narrow, and can close."], "caution": "Some of these results are doubtful; see the notes after them.", "structure": {"cell": {"a": 5.971, "c": 11.289}, "sites": [["Ag", "2a", 0, 0, 0], ["Mg", "4d", 0, 0.5, 0.25], ["Al", "2b", 0, 0, 0.5], ["Se", "8i", 0.2305, 0.2305, 0.3775]], "relaxed_in": "r²SCAN+rVV10", "starting_structure": "a calculated one from the Alexandria database"}, "values": {"infrared_active_lines": 10, "strongest_line_cm-1": 356, "its_intensity_km_per_mol": 686, "total_intensity_km_per_mol": 2148, "highest_polar_longitudinal_frequency_cm-1": 386, "lines": [{"frequency_cm-1": 45, "symmetry": "E (⊥ c)", "relative_intensity": 0, "raman_active": true, "kinetic_energy": "Se 47%, Ag 42%"}, {"frequency_cm-1": 141, "symmetry": "E (⊥ c)", "relative_intensity": 10, "raman_active": true, "kinetic_energy": "Se 61%, Ag 35%"}, {"frequency_cm-1": 157, "symmetry": "B2 (∥ c)", "relative_intensity": 6, "raman_active": true, "kinetic_energy": "Se 81%"}, {"frequency_cm-1": 283, "symmetry": "E (⊥ c)", "relative_intensity": 83, "raman_active": true, "kinetic_energy": "Mg 73%, Se 26%"}, {"frequency_cm-1": 285, "symmetry": "B2 (∥ c)", "relative_intensity": 78, "raman_active": true, "kinetic_energy": "Mg 82%, Se 17%"}, {"frequency_cm-1": 286, "symmetry": "E (⊥ c)", "relative_intensity": 15, "raman_active": true, "kinetic_energy": "Mg 87%"}, {"frequency_cm-1": 356, "symmetry": "E (⊥ c)", "relative_intensity": 100, "raman_active": true, "kinetic_energy": "Al 82%, Se 16%", "motion": "stretches Al–Se"}, {"frequency_cm-1": 360, "symmetry": "B2 (∥ c)", "relative_intensity": 20, "raman_active": true, "kinetic_energy": "Al 82%", "motion": "stretches Al–Se"}], "all_absorbing_lines_cm-1": [45, 58, 117, 141, 157, 283, 285, 286, 356, 360], "their_relative_intensities": [0, 0, 1, 10, 6, 83, 78, 15, 100, 20]}, "ground_state": {"method": "r²SCAN+rVV10", "program": "dft", "energy_above_hull_meV_per_atom": 10, "magnetic_order": "none"}, "notes_on_the_results": {"notes": ["The second strongest line, at 283 cm⁻¹, is 83% as strong as the strongest, so a small error could make them change places.", "The Born charges, as means over directions and each element's atoms, are 1.06 for Ag, 1.96 for Mg, 2.46 for Al and −1.86 for Se."]}, "run_times": {"this_property": ["r²SCAN+rVV10 finite-difference Γ-point phonons with their ground state (8 atoms, 75 k-points): 81 s on 16 vCPUs (AMD EPYC).", "r²SCAN DFPT permittivity and Born charges with their ground state (8 atoms, 75 k-points, 144-point k-mesh for the field's response in a reduced basis): 5.5 min on 4 vCPUs (AMD EPYC).", "Together these used 44 vCPU-minutes."]}}